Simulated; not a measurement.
{"formula": "BaMg5As4", "space_group": "P-3m1", "property": "point defect", "of": {"defect": "O on As's site", "site": ["As", "2d", "1/3", "2/3", 0.3931]}, "method": {"name": "r²SCAN supercell at one k-point, searched from several starting structures in PBEsol, corrected for its size, and set against HSE06's band edges", "program": "VASP 6.6.1, with our DFT code for the band edges and the permittivity, and pydefect 0.10.1 for the correction"}, "notes": ["Charges from +1 to −1 were calculated, in a supercell of 70 atoms whose images lie 11.6 Å apart. There, at one mean-value k-point, away from Γ, VASP relaxed twelve defect structures with PBEsol, and then, with r²SCAN, the best at each charge that the defect held. A relaxation stops, often at its first step in the second functional, once it is predicted to gain under 4 meV more in the first or 8 meV in the second, and that gain is counted. One that runs out of steps may have up to 50 meV left. The size correction (after Kumagai and Oba) uses a static permittivity of 19.5 to 19.7 by axis. Of two sites it is on the one that is lowest at a charge of +1, by 0.51 eV in PBEsol. Its other charges were started only there, and on another site its levels may differ.", "O₂ is taken as no richer than at 1000 K and 1 bar, and all else is at 0 K.", "Only the nearest neighbours are listed, so longer bonds may be left out.", "The remaining notes are on the crystal's structure and ground state.", "The gap in r²SCAN is typically 20 to 30% too narrow, by our tests."], "structure": {"cell": {"a": 4.373, "c": 14.499}, "sites": [["Ba", "1a", 0, 0, 0], ["Mg", "1b", 0, 0, 0.5], ["Mg", "2d", "1/3", "2/3", 0.2051], ["Mg", "2d", "1/3", "2/3", 0.6627], ["As", "2d", "1/3", "2/3", 0.3931], ["As", "2d", "1/3", "2/3", 0.8507]], "relaxed_in": "r²SCAN", "starting_structure": "a calculated one, made by putting other elements into a structure from the Materials Project or the Crystallography Open Database and relaxing it with the learned potential PET-OMat"}, "values": {"host_band_gap_eV": 1.38, "stable_charges": [1, 0], "transition_levels": [{"charges": "+1/0", "above_valence_band_eV": 1.37, "below_conduction_band_eV": 0.02, "kind": "shallow donor"}], "formation_energy_with_fermi_level_at_valence_band_top_eV": {"+1": 0.65, "0": 2.02, "-1": 3.74}, "formation_energy_with_fermi_level_in_mid_gap_eV": 1.34, "growth_for_these_energies": {"favours_the_defect": "most", "chemical_potentials_from_elements_at_0_K_eV": {"O": -5.95, "As": -1.98}, "in_equilibrium_with": ["the phases into which the crystal would decompose, in its place", "elemental Mg", "solid Mg₃As₂ from the Materials Project", "solid MgO from the Materials Project"]}}, "ground_state": {"method": "r²SCAN", "program": "our DFT code", "energy_above_hull_meV_per_atom": 27, "magnetic_order": "none"}, "notes_on_the_results": {"notes": ["Aligned by the mean electrostatic potential, HSE06's valence-band top lies 0.22 eV below r²SCAN's, and its conduction-band bottom 0.05 eV above r²SCAN's, whose gap is 1.12 eV with the supercell's settings. Unless it is said below, a deep level stays put while those edges move, so its depth changes by that edge's shift.", "The level (+1/0) is shallow: no deeper state of its electron was found by a search that began in PBEsol, and a hydrogen-like model with a calculated band mass of 0.44 free-electron masses binds it by roughly 0.016 eV. No negative state was found to be stable in the gap (though the crossing (+1/−1) lies only 0.16 eV inside the conduction band).", "At a charge of +1, it has 4 Mg at 2.02 to 2.08 Å, where As had 7 Mg at 2.65 to 2.96 Å (of which 3 Mg are now 3.86 Å away), and lies 0.9 Å off the site.", "At a charge of −1 it or the atoms near it can rearrange, but the best such structure that was found misses being stable by 0.34 eV where it comes nearest: it has 4 Mg at 1.98 to 2.02 Å, where As had 7 Mg at 2.65 to 2.96 Å (of which 3 Mg are now 3.29 to 4.09 Å away), and lies 1.3 Å off the site, and one Mg atom has moved 1.7 Å towards the defect's site.", "These energies put the crystal 27 meV per atom above its competing phases of other formulas, which is within the functional's error, so it is taken as level with them, which narrows the chemical potentials' range or fixes them.", "At a charge of −1 the extra electrons spread widely from each of the search's usual starting structures that settled in PBEsol, whose conduction band lies too low. So four distorted starting structures were relaxed again at a k-point where that band lies 0.54 eV higher. The lowest structure that kept those electrons localised was relaxed in r²SCAN at the usual k-point, and kept them there too."], "on_the_method": {"known_error": "Twenty donors' levels were 0.15 eV from measured ones on average, but the seven deeper than 0.1 eV were 0.4 off and the worst 1.4; formation energies were 0.5 eV off for Schottky and Frenkel pairs, nearly all in halides, and a like calculation of neutral oxygen vacancies was 0.8 eV off."}}, "run_times": {"this_property": ["Our DFT code, r²SCAN single point (10 atoms, 54 k-points): 6 s on 4 vCPUs (AMD EPYC).", "Our DFT code, HSE06 single point with band energies (10 atoms, 72 k-points, bands at 1 k-point): 47 s on 16 vCPUs (AMD EPYC).", "Our DFT code, r²SCAN single point with band energies (10 atoms, 98 k-points, bands at 4 k-points): 7 s on 4 vCPUs (AMD EPYC).", "Our DFT code, r²SCAN DFPT Γ-point phonons, permittivity and Born charges with their ground state (10 atoms, 72 k-points, 300-point k-mesh for the density and further k-points of its own for the field's response): 47 s on 16 vCPUs (AMD EPYC).", "pydefect, finite-size charge corrections, 12 runs: 2 to 3 s each on 4 vCPUs (Intel Xeon), summing to 27 s.", "Its runs, timed or not, include those on the perfect crystal, and any on an element, but not those behind its hull of competing phases."]}}